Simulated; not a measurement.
{"material": "amorphous C₆₉H₁₃Si₁₁O₇ at 2.649 g/cm³", "nominal_atomic_percent": {"C": 69.0, "H": 13.0, "O": 7.0, "Si": 11.0}, "how_its_cells_were_made": "Learned potentials (NEPs) cooled 6 melts of about 108 atoms (starting temperature 4000 K) at 35 to 140 K/ps, at the stated density. Of several coolings of each, the amorphous one of lowest energy was annealed by the learned potential PET-MAD. The amorphous ones were 5 from NEP89. VASP, in r²SCAN+rVV10 without spin, then relaxed each glass's atoms at 0 K. Springs hindered gas molecules from forming while it was hot, and O from bonding to C or H. The density is an input. So fast a quench leaves far more dangling bonds than a real film has, and the composition may really crystallise or unmix.", "remarks": ["Some of these results are doubtful; see the notes after them."], "cell": "Number 3 of 5. One cell's values scatter about the glass's.", "atoms_in_the_cell": {"C": 75, "H": 14, "O": 8, "Si": 12}, "structure": {"method": "A learned potential's quench, last relaxed in r²SCAN+rVV10 by our DFT code.", "cubic_cell_side_angstrom": 9.528, "positions_angstrom": {"C": [[4.19, 0.13, 0.97], [6.06, 8.9, 4.78], [6.97, 3.86, 7.17], [3.73, 7.63, 2.54], [5.87, 8.12, 1.57], [5.15, 5.73, 5.16], [1.89, 4.75, 0.89], [5.34, 6.21, 0.22], [1.68, 7.85, 0.92], [5.88, 6.63, 1.63], [5.89, 1.66, 6.43], [6.24, 2.55, 7.57], [3.03, 5.63, 1.38], [6.23, 5.41, 8.86], [7.05, 1.5, 5.55], [6.3, 7.68, 4.25], [6.51, 0.79, 0.64], [7.99, 8.7, 2.83], [7.68, 7.54, 3.72], [3.1, 5.05, 4.01], [8.11, 2.74, 3.69], [7.78, 5.05, 1.09], [5.82, 4.99, 7.49], [4.01, 5.53, 0.25], [0.52, 0.26, 9.33], [5.1, 0.97, 0.39], [4.44, 1.99, 9.11], [3.61, 4.72, 8.81], [1.39, 4.41, 7.78], [4.77, 9.21, 5.47], [7.81, 6.2, 3.16], [3.07, 8.13, 3.94], [4.81, 0.9, 6.32], [4.56, 2.17, 3.79], [3.54, 1.08, 3.86], [5.41, 6.54, 4.1], [8.39, 8.68, 1.39], [4.43, 4.24, 7.66], [1.24, 5.0, 5.53], [1.88, 9.05, 0.08], [2.55, 7.03, 1.78], [2.85, 0.52, 0.57], [3.72, 9.38, 4.43], [8.41, 3.94, 3.1], [4.56, 8.57, 1.74], [2.05, 2.69, 9.28], [7.4, 4.92, 9.25], [2.09, 4.5, 6.59], [7.46, 3.89, 5.76], [8.76, 2.85, 0.96], [1.72, 5.22, 4.22], [7.01, 0.39, 4.62], [8.28, 1.58, 2.95], [8.6, 2.81, 9.02], [4.77, 6.4, 2.78], [3.51, 4.43, 6.41], [8.48, 3.99, 1.7], [7.46, 2.79, 4.96], [7.82, 0.37, 3.49], [2.23, 4.18, 9.01], [9.47, 4.82, 7.59], [8.88, 1.59, 1.65], [3.08, 1.76, 9.33], [5.76, 6.12, 6.46], [7.19, 5.99, 1.92], [8.31, 5.12, 3.86], [8.17, 4.09, 8.25], [4.97, 2.89, 8.21], [9.14, 0.38, 0.98], [3.82, 5.2, 2.69], [8.33, 4.95, 5.31], [9.45, 5.11, 6.1], [3.97, 4.92, 5.19], [1.53, 8.08, 3.93], [6.91, 8.94, 1.12]], "H": [[4.61, 2.77, 4.7], [6.81, 1.57, 1.37], [3.94, 1.07, 6.93], [0.91, 5.18, 0.94], [2.27, 0.79, 1.58], [7.89, 1.32, 6.25], [0.03, 9.11, 8.63], [8.37, 7.65, 4.57], [3.34, 7.35, 4.65], [5.16, 7.15, 9.24], [1.15, 8.07, 4.95], [1.05, 8.86, 3.34], [5.55, 1.74, 3.66], [6.8, 6.39, 6.27]], "O": [[9.0, 9.09, 6.24], [3.82, 7.84, 7.84], [0.87, 1.19, 4.55], [6.28, 8.65, 7.51], [1.31, 7.15, 7.62], [0.48, 1.91, 6.89], [2.05, 9.43, 6.69], [8.25, 7.39, 7.89]], "Si": [[7.41, 1.4, 8.64], [9.53, 6.53, 8.36], [4.21, 3.32, 2.33], [0.58, 1.95, 8.51], [1.12, 6.53, 3.01], [5.05, 7.86, 6.8], [1.84, 1.46, 3.27], [2.31, 8.37, 7.91], [7.88, 8.92, 7.47], [0.73, 0.58, 6.03], [9.51, 7.13, 1.08], [1.99, 3.07, 1.69]]}}, "density": {"method": "It's an input.", "g_per_cm3": 2.65}, "pressure": {"method": "The static pressure at that density, in r²SCAN+rVV10 by our DFT code.", "known_error": "It was within 1.5 GPa of VASP's in 19 films. It depends on the quench, and isn't a prediction of a deposited film's stress.", "gpa": 9.4}, "thermal_conductivity": {"method": "Calculated by the harmonic theory of Allen and Feldman, in r²SCAN+rVV10 without spin, by our plane-wave PAW DFT code. That relaxed the cell's atoms again at its volume, to 0.003 eV/Å, and found its force constants by perturbation theory, at 500 eV and the k-point (¼, ¼, ¼). They were interpolated to 4×4×4 wavevectors. The long-ranged forces of the Born charges are left out in this cell, where the filled and empty levels at that k-point, which may be a defect's, lie within 0.5 eV, and the levels there are smeared by 0.05 eV. A mode's diffusivity sums its couplings to the others by the heat flux, and we gave that sum's delta function a Gaussian's standard deviation of 2.5 meV, which is four spacings of the lower half of the modes. The modes have Bose–Einstein statistics, and the structure is frozen at every temperature. Anharmonicity, the long free paths of sound waves, any electrons' heat and a film's interfaces are left out.", "known_error": "It failed its check, and can read far too low. For 17 films of silicon nitride, silicon and carbon at room temperature, it gave a median 0.7 of the measured value, and 0.4 to 1.0 for eight in ten. It told them apart no better than one constant does. Hydrogenated silicon came out at a third of the measured value, and a bulk diamond-like carbon at under a tenth. Three carbon films read 0.8 to 1.5 at room temperature, and 0.4 to 0.9 at 100 K.", "cautions": ["Some of these results are doubtful; see the notes after them."], "at_300_k_w_per_m_k": 1.32, "along_x_y_and_z_at_300_k_w_per_m_k": [1.23, 1.27, 1.47], "by_temperature_w_per_m_k": {"100 K": 0.377, "150 K": 0.658, "200 K": 0.916, "250 K": 1.14, "300 K": 1.32, "400 K": 1.6, "500 K": 1.78, "600 K": 1.9}, "notes_on_the_results": {"cautions": ["In this cell, halving or doubling the Gaussian changes the value at 100 K by 14%."]}}, "notes_on_the_results": {"remarks": ["1 of the 6 melts ended with crystallites or stacked layers, and is left out."]}, "run_times": ["r²SCAN+rVV10 relaxation, perturbation theory and Allen–Feldman sums in our DFT code (109 atoms): 386 s on 16 vCPUs (AMD EPYC)."]}